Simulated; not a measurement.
{"formula": "Sr6SnO8", "space_group": "Fm-3m", "property": "point defect", "of": {"defect": "interstitial Sn"}, "method": {"name": "DD-RSH-CAM supercell at one k-point, with the atoms held where r²SCAN left them after a search in PBEsol, and corrected for its size", "program": "VASP 6.6.1, with our DFT code for the band gap and the permittivities, and pydefect 0.10.1 for the correction"}, "notes": ["VASP then ran DD-RSH-CAM on four of the defect's structures and on the perfect cell, with the atoms held. Those are the states that were stable in r²SCAN or might become so, and the hybrid hasn't tested any other charge. The valence-band top is the perfect cell's highest level, moved by r²SCAN's step from its k-point to the true top, and the gap of 5.7 eV is DD-RSH-CAM's by our DFT code. These values leave out spin–orbit coupling, which hardly changes the ground state's gap. DD-RSH-CAM's share of exact exchange falls from 100% at short range to 30% at long range, which is the inverse of the crystal's electronic permittivity, and is half way between at 0.4 Å.", "Each charge's spin was chosen at a k-point that splits degenerate levels, and in PBEsol unless another came close there, so a higher one may be the true one. Only its likeliest places were calculated, so a lower one may have been missed. Only the nearest neighbours are listed, so longer bonds may be left out.", "The remaining notes are on the crystal's structure and ground state.", "The gap in r²SCAN is typically 20 to 30% too narrow, by our tests."], "caution": "Some of these results are doubtful; see the notes after them.", "structure": {"cell": {"a": 10.135}, "sites": [["Sr", "24d", 0, 0.25, 0.25], ["Sn", "4a", 0, 0, 0], ["O", "8c", 0.25, 0.25, 0.25], ["O", "24e", 0.2105, 0, 0]], "relaxed_in": "r²SCAN", "starting_structure": "a calculated one, made by putting other elements into a structure from the Materials Project or the Crystallography Open Database and relaxing it with the learned potential PET-OMat"}, "values": {"host_band_gap_eV": 5.69, "stable_charges": [4, 3, 2, 0], "further_charges_may_be_stable": true, "transition_levels": [{"charges": "+4/+3", "above_valence_band_eV": 2.53, "below_conduction_band_eV": 3.16}, {"charges": "+3/+2", "above_valence_band_eV": 2.72, "below_conduction_band_eV": 2.97}, {"charges": "+2/0", "above_valence_band_eV": 4.83, "below_conduction_band_eV": 0.86}]}, "ground_state": {"method": "r²SCAN", "program": "our DFT code", "energy_above_hull_meV_per_atom": 31, "magnetic_order": "none"}, "notes_on_the_results": {"notes": ["Charges from +4 to 0 were calculated, in a supercell of 60 atoms whose images lie 10.1 Å apart. There, at one mean-value k-point, away from Γ, VASP relaxed 20 defect structures with PBEsol, and then, with r²SCAN, the best at each charge that the defect held. A relaxation stops, often at its first step in the second functional, once it is predicted to gain under 4 meV more in the first or 8 meV in the second, and that gain is counted. One that runs out of steps may have up to 50 meV left. The size correction (after Kumagai and Oba) uses a static permittivity of 12.1.", "As the Fermi level rises through the gap, the defect's charge goes from +4 to +3, then +2, then 0. (+4/+3) lies 2.53 eV above the valence-band top and 3.16 eV below the conduction-band bottom. (+3/+2) lies 2.72 eV above the valence-band top and 2.97 eV below the conduction-band bottom. (+2/0) lies 4.83 eV above the valence-band top and 0.86 eV below the conduction-band bottom. It takes more than one electron at once (negative U), and there the charge +1 lies 0.71 eV higher by a hydrogen-like estimate. No negative state was found to be stable in the gap.", "Counting from the valence-band top, the study from r²SCAN's energies, in HSE06's gap of 4.0 eV, has (+4/+3) at 1.61 eV; (+3/+2) at 1.66 eV; (+2/0) at 3.51 eV. That puts (+4/+3) 2.36 eV, (+3/+2) 2.31 eV and (+2/0) 0.46 eV below HSE06's conduction-band bottom.", "At a charge of +2, it has 3 O at 2.15 Å. At a charge of +3, with one unpaired electron and 41% of the atoms' spin on one Sn, it has 3 O at 2.05 Å, and 3 O atoms have moved 0.8 Å towards it. At a charge of 0, it has 3 O at 2.00 to 2.18 Å, and one O atom has moved 1.0 Å towards it. At a charge of +4, it has 5 O at 2.03 to 2.30 Å, and 3 O atoms have moved 0.8 to 0.9 Å towards it.", "At a charge of +3, DD-RSH-CAM leaves a force of 0.9 eV/Å, net of any in the perfect cell, on an atom, so that state might gain up to some tenths of an eV by relaxing.", "No run was made at a negative charge, since the search stops where PBEsol shows no level of the defect's own for more electrons, so such a state isn't ruled out.", "The charge +3 is stable by only 0.10 eV, which is within this method's error, so it may not be stable at all. In our tests on nine oxides of Zn, Cd or main-group metals, DD-RSH-CAM's gap was always wider than the measured one, by 0.7 eV on average. So this gap may be too wide, and levels may lie nearer one edge or both than is given."], "on_the_method": {"known_error": "This sort of defect wasn't checked systematically, but donors' levels deeper than 0.1 eV were 0.4 eV from measured ones on average, and anion vacancies' 0.2 eV."}}, "run_times": {"this_property": ["Our DFT code, r²SCAN DFPT permittivity and Born charges with their ground state (15 atoms, 4×4×4 k-mesh, further k-points of its own for the field's response): 12 s on 16 vCPUs (AMD EPYC).", "Our DFT code, RPA@r²SCAN dielectric matrix at one q-point with its ground state (15 atoms, 4 k-points, 1,086 empty bands, 150 eV screening cutoff): 27 s on 16 vCPUs (Intel Xeon).", "Our DFT code, DD-RSH-CAM single point (15 atoms, 4×4×4 k-mesh): 37 s on 16 vCPUs (Intel Xeon).", "Our DFT code, r²SCAN single point (15 atoms, 4×4×4 k-mesh): 11 s on 4 vCPUs (Intel Xeon 6975P-C).", "Our DFT code, HSE06 single point (15 atoms, 4×4×4 k-mesh): 19 s on 16 vCPUs (Intel Xeon 6975P-C).", "Our DFT code, r²SCAN single point with band energies (15 atoms, 4×4×4 k-mesh, bands at 4 k-points): 7 s on 4 vCPUs (Intel Xeon Platinum 8488C).", "Our DFT code, r²SCAN DFPT Γ-point phonons, permittivity and Born charges with their ground state (15 atoms, 4×4×4 k-mesh, further k-points of its own for the field's response): 35 s on 16 vCPUs (AMD EPYC).", "pydefect, finite-size charge corrections, 20 runs: 2 to 4 s each on 4 vCPUs, summing to 57 s.", "Its runs, timed or not, include those on the perfect crystal, and the semilocal search for the defect's structures."]}}